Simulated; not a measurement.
{"formula": "YScGeO5", "space_group": "C2/c", "property": "lattice thermal conductivity", "of": {"temperature_K": 300}, "method": {"name": "harmonic phonons by finite displacements in r²SCAN", "program": "Our DFT code for the forces and phonopy 4.13 for the interpolation, with our own scripts for the force constants and sums", "known_error": "In our tests of r²SCAN, 11 of 136 crystals with a measured structure had an imaginary mode, and in 7 crystals whose lowest mode was at 20i to 73i cm⁻¹, VASP's lay within 9 cm⁻¹ of it."}, "notes": ["Wavevectors q are in the reciprocal axes of the conventional cell.", "The remaining notes are on the crystal's structure and ground state.", "The gap in r²SCAN is typically 20 to 30% too narrow, by our tests."], "structure": {"cell": {"a": 6.731, "b": 9.06, "c": 7.179, "beta": 112.46}, "sites": [["Y", "4e", 0, 0.3275, 0.25], ["Sc", "4a", 0, 0, 0], ["Ge", "4e", 0, 0.6734, 0.25], ["O", "4e", 0, 0.0949, 0.25], ["O", "8f", 0.1213, 0.2156, 0.6225], ["O", "8f", 0.1705, 0.4493, 0.9287]], "relaxed_in": "r²SCAN", "starting_structure": "a calculated one from the Alexandria database"}, "values": {"conductivity_W_per_m_K": null}, "ground_state": {"method": "r²SCAN", "program": "our DFT code", "energy_above_hull_meV_per_atom": 69, "magnetic_order": "none"}, "notes_on_the_results": {"notes": ["No conductivity was calculated, since the Boltzmann equation needs every phonon to be real.", "There are imaginary modes at 4 of the 6 wavevectors that were calculated. The lowest calculated mode is 65i cm⁻¹ at q = (1/2, 1/2, 0). It has 76% of its kinetic energy on Y and 18% on O, and moves the atoms mostly along c. So the crystal would distort at 0 K, unless zero-point motion prevents it. Heat can make such a structure stable, which harmonic phonons can't show."]}, "run_times": {"this_property": ["Our DFT code, r²SCAN single point, 31 runs (16 atoms, 4×4×4 k-mesh): 19 to 38 s each on 4 vCPUs (Intel Xeon), summing to 16 min.", "Our DFT code, r²SCAN single point, 92 runs (32 atoms, 32 k-points): 9 to 37 s each on 16 vCPUs, summing to 33 min.", "Our DFT code, r²SCAN DFPT permittivity and Born charges with their ground state (16 atoms, 48 k-points, further k-points of its own for the field's response): 14 s on 16 vCPUs (Intel Xeon).", "phonopy, phonon spectrum and thermal properties from given force constants (16 atoms): 5 s on 4 vCPUs (AMD EPYC).", "phonopy, phonon density of states from given force constants (16 atoms): 3 s on 4 vCPUs (AMD EPYC).", "Together these used 9.8 vCPU-hours."]}}